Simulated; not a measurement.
{"fragment": "CH3F", "formula": "CH3F", "face": "Al₃Ta(110)", "about": "Part of a network of reactions for the thermal atomic layer deposition of Al3Ta on itself. The slab was cut from the crystal at rev-vdW-DF2's lattice (a = 3.846, c = 8.550 Å), and is 8.1 Å thick, with its lowest 57% of atoms held and Al outermost. In rev-vdW-DF2 it had the lowest surface energy of 23 endings of 9 low-index faces that aren't polar, each in its smallest cell, at chemical potentials midway between those of the film's equilibria with its two neighbouring solids. In rev-vdW-DF2's tests of this slab with Cl, CO and an adatom, a finer k-mesh than the energies' moved an energy of adsorption by up to 0.01 eV (0.7%), a wider cell (where the site was the same) by 0.01 eV (0.6%), and more held layers by 0.04 eV (2.3%), where the percentages are of those energies' mean size.", "method": "Plane-wave PAW DFT. rev-vdW-DF2 made the structures and vibrations, from starts that learned potentials proposed, and r²SCAN+rVV10, optB88-vdW and RPBE are single points on those structures. optB88-vdW is close kin to rev-vdW-DF2, so their agreement shows little, and RPBE has no dispersion, so it binds large fragments too weakly. A star marks what is adsorbed. Each fragment is alone in its cell on a clean face, where a film that grows is crowded and rough. Energies are electronic, with no zero-point energy unless they say so. The slab is Al66Ta18, with its lowest 48 atoms held, in a cell of 1.40 nm² by 25 Å, with a dipole correction. Its k-mesh is 2×2 shifted for structures and 3×3 for energies, which are extrapolated from a Gaussian smearing of 0.2 eV. Each energy had a search for lower electronic states. rev-vdW-DF2's also tested for a magnet, and the other methods have spin only where it found one. Free molecules and solids were relaxed in rev-vdW-DF2 too, in cells and meshes of their own, and each method has one cutoff for them and the slab. Atoms count as bonded within 1.22 times the sum of their covalent radii plus 0.1 Å, and hollows of different stacking aren't told apart. Wavenumbers are with the slab held still, so by the reduced mass the stretch of a bond to one of its atoms is too low, by up to about half where that atom is much the lighter.", "search": "The learned potential PET-MAD relaxed 40 starts, which were made by docking it at random sites. It then tried 16 changes to the lowest. Another learned potential relaxed 96 more starts. DFT relaxed 5 of the proposed structures.", "known_errors": ["Against 9 binding energies of H, O and small molecules on Ru, Rh and Ir, derived from measurements, the mean absolute error was 0.33 eV (29% of the mean size) in rev-vdW-DF2, 0.49 (43%) in r²SCAN+rVV10, 0.33 (29%) in optB88-vdW and 0.29 (25%) in RPBE. In rev-vdW-DF2, all of them were too strong. RPBE's error is mostly that of NH₃ and two alkanes, which it binds too weakly or not at all. In rev-vdW-DF2, 7 differences between them of over 0.2 eV (0.61 on average) were 25% off, and 100% had the right sign. So rev-vdW-DF2 missed our pass mark (0.2 eV and 25%, with differences under 50% off and 85% right in sign). Trends between faces are barely tested. No measured case had a halogen, a precursor or a large ligand, or was on Mo or a compound.", "A random 75 early fragments were searched again, about three times as hard and from another seed. In rev-vdW-DF2 that found a state over 0.1 eV lower (3% of a mean formation energy) in 6 of them, by at most 0.8 eV. The larger ones among them had had about 50 to 65 starts on PET-MAD, where later ones have 112."], "adsorption_energy_eV": {"reaction": "CH3F(g) → CH3F*", "rev-vdW-DF2": -0.27, "r²SCAN+rVV10": -0.33, "optB88-vdW": -0.31, "RPBE": 0.06, "range": "0.39 eV, 161% of their mean size (0.06 eV without RPBE)", "signs": "differ, but only by RPBE's"}, "formation_energy_eV": {"reaction": "CH4(g) + HF(g) → CH3F* + H2(g)", "rev-vdW-DF2": 0.84, "r²SCAN+rVV10": 0.88, "optB88-vdW": 0.76, "RPBE": 1.27, "range": "0.51 eV, 54% of their mean size (0.12 eV without RPBE)", "signs": "agree"}, "desorption": {"about": "Whole, by detailed balance with an ideal gas, assuming that every collision sticks with no barrier, on 15 sites a nm². It may react sooner. The adsorbate's atoms vibrate harmonically on a rigid slab, with imaginary modes and those under 50 cm⁻¹ raised to that, which understates the entropy of what is loosely bound.", "°C": [200, 300, 400], "rev-vdW-DF2_zero_point_change_on_adsorbing_eV": 0.03, "free_energy_of_adsorption_at_10_Pa_eV": {"rev-vdW-DF2": [0.76, 0.96, 1.15], "r²SCAN+rVV10": [0.71, 0.91, 1.1], "optB88-vdW": [0.72, 0.92, 1.12]}, "log10_rate_constant_per_s": {"rev-vdW-DF2": [12.2, 12.5, 12.7], "r²SCAN+rVV10": [11.7, 12.1, 12.3], "optB88-vdW": [11.8, 12.2, 12.4], "range": [0.5, 0.4, 0.4]}, "unbound_at_this_structure_or_too_weakly_bound_for_a_rate_in": ["RPBE"]}, "in_rev-vdW-DF2": {"bonded": "F to 1 Al", "bonds_to_the_slab_Å": {"F5–Al(s)": [2.27]}, "own_bonds_Å": {"C1–H2": 1.1, "C1–H3": 1.09, "C1–H4": 1.1, "C1–F5": 1.44}, "bader_charge_e": -0.1, "bader_charges_e": {"C1": 0.46, "H2": 0.05, "H3": 0.05, "H4": 0.05, "F5": -0.71}, "work_function_eV": {"clean": 4.01, "with_it": 3.57}, "largest_move_of_a_slab_atom_Å": 0.04, "wavenumbers_cm-1": "48 58 79 87 100 156 890 1138 1138 1407 1425 1431 2962 3056 3078", "structure_Å": "C1 0.00 0.00 2.94; H2 -0.81 0.64 2.57; H3 -0.07 -0.18 4.02; H4 0.98 0.39 2.66; F5 -0.15 -1.28 2.30; Al(s) -0.19 -1.41 0.04"}, "run_times": ["a search for a fragment's poses with the learned potential PET-MAD (89 atoms): 188 s on 16 vCPUs (AMD EPYC).", "relaxations with a learned potential, and not DFT (89 atoms): 15 s on one shared H100.", "rev-vdW-DF2 relaxation of a slab, 6 runs (84 to 89 atoms): 35 to 413 s each on 16 vCPUs (AMD EPYC, Intel Xeon).", "rev-vdW-DF2 single point on a slab, with a search for lower electronic states, 3 runs (84 to 89 atoms): 18 to 240 s each on 16 vCPUs (AMD EPYC).", "r²SCAN+rVV10 single point on a slab, with a search for lower electronic states, 2 runs (84 to 89 atoms): 126 to 221 s each on 16 vCPUs (AMD EPYC, Intel Xeon).", "optB88-vdW single point on a slab, with a search for lower electronic states, 2 runs (84 to 89 atoms): 29 to 101 s each on 16 vCPUs (AMD EPYC, Intel Xeon).", "RPBE single point on a slab, with a search for lower electronic states, 2 runs (84 to 89 atoms): 28 to 93 s each on 16 vCPUs (AMD EPYC, Intel Xeon).", "rev-vdW-DF2 force constants of an adsorbate by finite differences in the DFT code (89 atoms): 891 s on 16 vCPUs (Intel Xeon)."]}